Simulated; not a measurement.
{"formula": "Ta2GaC", "space_group": "P6_3/mmc", "property": "dilute substitutional solute", "of": {"solute": "Cu"}, "method": {"name": "r²SCAN supercell, relaxed in a fixed cell and corrected for its strain", "program": "dft", "known_error": "In pure non-magnetic metals, plain r²SCAN missed 22 measured heats of solution by 0.13 eV on average and up to 0.5, 32 changes of volume by 0.6 Å³ and up to 3.8, with transition metals' the worst, and 18 bindings with a vacancy by 0.07 eV and up to 0.2, and all three heats at saturation were 0.3 to 0.7 eV too high; no compound was checked."}, "notes": ["One atom of Cu took the place of one of Ga or Ta or C in a supercell of 72 atoms that repeats every 9.3 Å, and the atoms were relaxed in the fixed cell. Each of three unlike sites was calculated.", "The values leave out spin–orbit coupling."], "values": {"replaces": "Ga", "heat_of_solution_from_its_element_eV": 0.61, "chemical_potential_of_the_replaced_atom_for_that_heat_from_its_element_eV": -0.21, "heat_of_solution_at_saturation_eV": 0.69, "change_of_volume_Å3_per_solute_atom": 1.7}, "structure": {"cell": {"a": 3.105, "c": 13.572}, "sites": [["Ta", "4f", "1/3", "2/3", 0.5909], ["Ga", "2c", "1/3", "2/3", 0.25], ["C", "2a", 0, 0, 0]], "relaxed_in": "r²SCAN", "starting_structure": "a calculated one from the Materials Project"}, "ground_state": {"method": "r²SCAN", "program": "dft", "energy_above_hull_meV_per_atom": 0, "magnetic_order": "none"}, "notes_on_the_results": {"notes": ["Its heat of solution on Ga is 0.61 eV, counted from fcc Cu (space group Fm-3m). That is for the growth of the host that favours the solute most, with a chemical potential, counted from the element at 0 K, of −0.21 eV for Ga, in equilibrium with solid Ta₂C from the Materials Project. The heat would be 1.76 eV on Ta and 3.61 eV on C, in the growth that favours each. So those differences needn't be site preferences. The Cu prefers the site of Ga to that of Ta by 1.39 eV where the host is grown poorest in Ga or C, and the site of Ga to that of Ta by 0.97 eV where it is poorest in Ta. At saturation the heat on Ga is 0.69 eV, with chemical potentials, counted from the elements at 0 K, of −0.08 eV for Cu and −0.21 eV for Ga, in equilibrium with solid Ta₂C from the Materials Project and solid Cu₉Ga₄ from the Materials Project. The higher the heat at saturation, the less dissolves.", "With the Cu on Ga, relaxing moves the nearest atoms: 6 Ta by 0.01 Å outwards; 6 Ga by 0.09 Å inwards. The Cu stays on the site, and as nearest neighbours has 6 Ta at 2.82 Å and 6 Ga at 3.01 Å. By the cell's stress and the host's bulk modulus, each atom of Cu would swell the crystal by 1.7 Å³, or 12% of a mean atom's volume. The Cu has next to no moment.", "On Ta the Cu would change the volume by +0.1 Å³, and has 3 C at 2.25 Å and 3 Ga at 2.65 Å. On C it would change the volume by +12.4 Å³, and has 6 Ta at 2.35 Å.", "No site between the atoms was calculated. Each cell was relaxed again after the Cu had been pushed 0.3 Å off its place, so that no symmetry could hold it. That gained no more than 0.02 eV. A lower form may still have been missed. Zero-point motion and the entropy of vibrations are left out."]}, "run_times": {"this_property": ["Choice of a supercell: 2 s on 16 vCPUs (AMD EPYC).", "r²SCAN single point, 3 runs (8 atoms, 2,205 k-points): 11 to 18 s each on 4 vCPUs (Intel Xeon), summing to 44 s.", "r²SCAN relaxation in a fixed cell, 9 runs (72 atoms, 18 k-points): from 20 s (4 steps) to 99 s (6 steps) on 16 vCPUs (AMD EPYC), summing to 7.8 min.", "r²SCAN single point, 6 runs (72 atoms): from 30 s (18 k-points, spin-polarised) to 2.0 min (245 k-points) on 16 vCPUs (AMD EPYC), summing to 7.9 min.", "Together these used 4.2 vCPU-hours.", "Its runs, timed or not, include those on the perfect crystal, but not any shared ones behind its elements' energies and its competing phases."]}}